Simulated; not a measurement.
{"formula": "Lu2Ir2O7", "space_group": "Fd-3m", "property": "band gap", "method": {"name": "HSE06, without phonons or spin–orbit coupling", "program": "dft", "known_error": "In our tests HSE06 and r²SCAN disagreed on which magnets are half-metals, as on Co₂MnSi and Co₂FeSi, and we have no test of one spin's gap against measurement."}, "notes": ["HSE06 exaggerates a metal's splitting of the spins, and can make a half-metal of one that really has no such gap, or no moments.", "The calculation keeps the crystal's symmetry, so it could miss a gap that needs orbitals or charges to order, or atoms to pair.", "Spin–orbit coupling, which is left out, can open a gap in a partly filled 4d or 5d shell.", "An atomic sphere holds only a third to three quarters of a 4d or 5d ion's spin.", "The remaining notes are on the crystal's structure and ground state.", "Without a U, r²SCAN can turn an insulating oxide or halide with moments into a metal.", "The magnetic orders were compared without spin–orbit coupling, which is strong on Ir, and can change which is lowest.", "r²SCAN can give a metal moments that are too large, or that the real one lacks, and can choose the wrong order."], "caution": "The crystal's structure or ground state is in some doubt; see the notes after the results.", "values": {"band_gap_eV": 0.0, "gap_of_one_spin_eV": 3.96, "sizes_of_the_largest_moments_within_atomic_spheres_μB": {"Ir": 0.51}}, "measured": ["Measured: ordered moment 0.45 μB (pyrochlore, for Ir, neutron powder diffraction)."], "structure": {"origin_choice": 2, "cell": {"a": 10.066}, "sites": [["Lu", "16c", 0, 0, 0], ["Ir", "16d", 0.5, 0.5, 0.5], ["O", "8a", 0.125, 0.125, 0.125], ["O", "48f", 0.4102, 0.125, 0.125]], "relaxed_in": "r²SCAN", "starting_structure": "a guess, made by putting other elements into another crystal's structure, and relaxing or resizing it with learned potentials"}, "ground_state": {"method": "r²SCAN", "program": "dft", "energy_above_hull_meV_per_atom": 2, "band_gap_eV": 0.0, "band_gap_with_spin_orbit_eV": 0.0, "magnetic_order": "ferromagnetic", "kind_of_order_is_decided_in_this_method": false}, "notes_on_the_results": {"notes": ["It is a half-metal in HSE06: the majority spin has a gap of 3.96 eV, with the Fermi level about 0.8 eV above the gap's lower edge.", "In r²SCAN it is a half-metal too.", "The remaining notes are on the crystal's structure and ground state.", "The magnetic order is undecided, since the lowest states are too close to rank with confidence.", "The Ir ions lie on a symmetry axis and, by a rough count from the net moment, may have their d level partly filled, and no run started from a Jahn–Teller distortion that alternates from ion to ion. So r²SCAN could have missed a gap that needs such a distortion, or an order of the orbitals or charges.", "Spin–orbit coupling takes the ground state's density of states at the Fermi level from 0.24 to 0.35 per eV per atom.", "Spin–orbit coupling takes the ground state's largest spin moment from 0.49 to 0.34 μB."]}, "run_times": {"this_property": ["HSE06 single point with band energies (22 atoms, 4×4×4 k-mesh, bands at 4 k-points, spin-polarised): 4.8 min on 16 vCPUs (AMD EPYC).", "PBEsol+U single point (22 atoms, 2×2×2 k-mesh, spin-polarised): 82 s on 4 vCPUs (AMD EPYC).", "HSE06 single point (22 atoms, 4×4×4 k-mesh, spin-polarised): 1.8 min on 16 vCPUs (AMD EPYC).", "Together these used 1.9 vCPU-hours."]}}